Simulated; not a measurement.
{"formula": "AgCrSe2", "space_group": "R-3m", "property": "magnetic ground state among collinear orders", "method": {"name": "r²SCAN", "program": "dft", "known_error": "On insulators without a U in our tests, it told rightly whether a magnet has a net moment or is an antiferromagnet in 124 of 135, missed measured ordered moments by 0.4 μB on average, and gave an order to 9 of 22 that really have none. Its competing phases and elements may have used any of our builds. Put on one zero, their energies agreed within 0.13 meV per atom in nine of ten, but about one magnetic run in fifty ended in another state."}, "notes": ["The moments are spins alone, and a site's is that within a sphere whose radius is about 0.4 of its atom's shortest bond.", "The crystal lies 33 meV per atom above another structure of this formula, a measured one (COD 9012117) in space group R3m."], "caution": "Some of these results are doubtful; see the notes after them.", "structure": {"cell": {"a": 3.72, "c": 19.918}, "sites": [["Ag", "3a", 0, 0, 0], ["Cr", "3b", 0, 0, 0.5], ["Se", "6c", 0, 0, 0.2372]], "relaxed_in": "r²SCAN", "starting_structure": "a calculated one from the Alexandria database"}, "values": {"magnetic_order": "antiferromagnetic", "kind_of_order_is_decided_in_this_method": true, "net_moment_μB_per_formula_unit": 0.0, "site_moments_μB": {"Cr": [3.01, -3.01], "Se": [0.1, -0.1]}, "list_of_orders": [{"order": "the ground state's order (spins opposed in none of the Cr–Cr pairs at 3.72 Å and all at 6.98 Å)", "energy_meV_per_magnetic_atom": -5.2}, {"order": "spins opposed in none of the Cr–Cr pairs at 3.72 Å and half at 6.98 Å", "energy_meV_per_magnetic_atom": -2.6}, {"order": "parallel spins", "energy_meV_per_magnetic_atom": 0}, {"order": "spins opposed in 1/3 of the Cr–Cr pairs at 3.72 Å and 1/6 at 6.98 Å", "energy_meV_per_magnetic_atom": 7.4}]}, "measured": ["Measured on AgCrSe2 (hexagonal delafossite-type, polar R3m): saturation moment per atom 0.7 μB (single crystal, in a saturating field, pulsed-field magnetization)."], "ground_state": {"method": "r²SCAN", "program": "dft", "energy_above_hull_meV_per_atom": 33}, "notes_on_the_results": {"notes": ["By their coarse meshes of k-points, the list's energies can be several meV off.", "Spins are parallel out to 6.44 Å, and opposed in all of the Cr–Cr pairs at 6.98 Å and in none at 7.44 Å. The spins form alternating (001) layers, 6.6 Å apart.", "This is the lowest state found from nine collinear starts. The list's distances and energies, per Cr, are from rougher runs with fewer k-points, on the structure relaxed from parallel spins. With the full k-points, and relaxed only where that promised a gain, this state lies 5.1 meV per Cr below parallel spins. Relaxing this order promised next to no gain, so its structure is the one to which the parallel start relaxed. The list leaves out further states, from +18.9 up. In the list, the state at 0 is a metal.", "Without a U, the gap in r²SCAN of a compound with moments on an open d shell can be several times too narrow."]}}